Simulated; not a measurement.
{"formula": "Tl2ZnBr8", "space_group": "C2/m", "property": "spin–orbit splittings at the band edges", "method": {"name": "r²SCAN with spin–orbit coupling", "program": "dft", "known_error": "In our tests on 11 semiconductors with no atom heavier than tellurium, r²SCAN's split-off energies were typically 5% under the measured ones (in Carrier and Wei, arXiv:cond-mat/0403409), while its gaps are usually too narrow, and its spin splittings have had only one test against measurement (Sakano et al., arXiv:1205.3005)."}, "notes": ["The bands, and so the gap, were made self-consistent with spin–orbit coupling, with no atom moved.", "The crystal has an inversion, which with time reversal keeps every level twofold, so no band's spins are split.", "The remaining notes are on the crystal's structure and ground state.", "The gap of a halide in r²SCAN+rVV10 is typically 25 to 35% too narrow, by our tests."], "caution": "The crystal's structure or ground state is in some doubt; see the notes after the results.", "structure": {"cell": {"a": 14.099, "b": 7.636, "c": 6.561, "beta": 90.68}, "sites": [["Zn", "2a", 0, 0, 0], ["Tl", "4i", 0.1674, 0, 0.5804], ["Br", "4i", 0.1726, 0, 0.1861], ["Br", "4i", 0.3392, 0, 0.7011], ["Br", "8j", 0.0644, 0.2427, 0.7626]], "relaxed_in": "r²SCAN+rVV10", "starting_structure": "a guess, made by putting other elements into a known structure and scaling its cell"}, "values": {"r²SCAN_gap_without_the_coupling_eV": 1.54, "r²SCAN_gap_with_the_coupling_eV": 1.5, "valence_top_at": "Γ", "conduction_bottom_at": "Γ", "valence_spin_splitting_meV": 0, "valence_spin_splitting_coefficient_α_eV_Å": 0, "conduction_spin_splitting_meV": 0, "conduction_spin_splitting_coefficient_α_eV_Å": 0}, "ground_state": {"method": "r²SCAN+rVV10", "program": "dft", "energy_above_hull_meV_per_atom": 66, "magnetic_order": "none"}, "notes_on_the_results": {"notes": ["Without the coupling, neither edge is a threefold level that lies clear of the other bands, so no split-off energy is given.", "The remaining notes are on the crystal's structure and ground state.", "The crystal's relaxation moved far from the starting structure."]}, "run_times": {"this_property": ["r²SCAN single point, 2 runs (11 atoms): 13 s (30 k-points) and 29 s (120 k-points) on 4 vCPUs (Intel Xeon).", "r²SCAN single point with band energies (11 atoms, 30 k-points, bands at 67 k-points): 17 s on 16 vCPUs (Intel Xeon).", "r²SCAN single point with band energies, 2 runs (11 atoms, 30 k-points, bands at 15 k-points): 15 to 19 s each on 4 vCPUs (Intel Xeon).", "r²SCAN+SOC single point with band energies (11 atoms, 30 k-points, with a search for the band edges over many further k-points): 22 s on 16 vCPUs (Intel Xeon).", "Together these used 15 vCPU-minutes."]}}